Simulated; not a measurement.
{"material": "amorphous Si₁₂Te₈₈", "nominal_atomic_percent": {"Si": 12.0, "Te": 88.0}, "how_its_cells_were_made": "A learned potential (a NEP) cooled 6 melts of about 100 atoms (starting temperature 1200 K) at 0.7 K/ps, under 0.3 GPa, and another, PET-MAD, annealed them. VASP, in r²SCAN+rVV10 without spin, then relaxed each glass's atoms and volume at 0 K. The melts were cooled under a load, which was chosen to bring six trial glasses near their measured densities. So fast a quench leaves more disorder than a real glass has, and the composition may really crystallise or unmix.", "cell": "Number 4 of 6. One cell's values scatter about the glass's.", "atoms_in_the_cell": {"Si": 12, "Te": 88}, "structure": {"method": "A learned potential's quench, last relaxed in r²SCAN+rVV10 by our DFT code.", "cubic_cell_side_angstrom": 15.464, "positions_angstrom": {"Si": [[11.66, 1.65, 3.27], [5.6, 9.32, 11.72], [13.16, 14.03, 2.35], [0.98, 11.77, 9.65], [6.71, 12.99, 3.16], [2.63, 14.98, 8.75], [2.43, 3.05, 15.25], [4.6, 14.79, 5.49], [14.42, 3.96, 14.71], [4.36, 5.04, 2.13], [11.37, 4.29, 0.42], [8.53, 10.28, 3.15]], "Te": [[13.46, 13.62, 4.86], [4.54, 13.65, 7.77], [4.24, 1.34, 0.15], [10.84, 9.91, 2.28], [9.17, 5.91, 6.64], [0.7, 12.58, 4.69], [9.01, 0.27, 14.26], [4.73, 12.93, 14.46], [8.72, 2.84, 8.71], [5.3, 4.52, 4.38], [10.64, 15.1, 4.41], [2.53, 0.7, 5.15], [3.88, 6.02, 6.26], [8.85, 14.08, 8.55], [7.12, 11.33, 1.32], [12.65, 12.87, 10.01], [3.81, 10.41, 14.96], [9.29, 4.36, 4.26], [14.37, 8.97, 2.88], [12.91, 7.62, 7.51], [8.61, 14.59, 11.62], [2.98, 15.22, 11.21], [10.41, 1.79, 10.6], [2.7, 1.79, 7.69], [11.47, 4.94, 8.07], [4.77, 7.33, 1.15], [8.28, 12.08, 4.94], [6.9, 0.41, 5.31], [12.93, 10.51, 6.63], [8.76, 12.01, 12.62], [10.7, 13.73, 1.82], [3.65, 4.3, 10.26], [6.89, 0.68, 8.63], [7.57, 8.04, 3.98], [13.8, 1.01, 2.11], [0.32, 4.58, 6.7], [14.44, 12.55, 0.79], [2.32, 7.81, 9.25], [3.31, 8.64, 3.05], [0.46, 9.78, 5.06], [14.37, 10.67, 10.67], [6.83, 10.98, 8.3], [3.17, 9.21, 12.48], [0.33, 1.81, 14.69], [0.19, 5.68, 13.34], [11.43, 9.3, 12.23], [15.33, 9.62, 14.18], [5.94, 3.29, 11.68], [5.35, 9.48, 4.86], [13.6, 4.75, 1.52], [7.2, 8.92, 13.7], [8.7, 2.73, 13.1], [1.96, 4.25, 1.98], [2.62, 12.44, 11.5], [14.58, 14.42, 12.25], [14.08, 1.45, 8.66], [0.54, 7.98, 0.83], [5.95, 3.59, 0.88], [10.93, 11.33, 8.4], [12.19, 3.54, 13.58], [2.4, 14.44, 14.71], [11.45, 0.12, 8.44], [15.13, 7.33, 9.84], [9.93, 2.5, 1.58], [7.11, 15.37, 2.53], [4.26, 12.92, 3.83], [10.66, 8.34, 5.94], [14.84, 1.54, 11.35], [2.83, 4.76, 13.4], [2.24, 10.31, 7.98], [6.16, 11.73, 10.92], [5.44, 4.67, 8.08], [14.74, 6.66, 4.96], [8.73, 7.01, 12.43], [1.44, 13.32, 1.82], [0.41, 13.84, 8.3], [9.96, 6.38, 0.25], [5.82, 7.54, 9.95], [12.08, 15.16, 13.49], [11.32, 12.64, 14.28], [6.56, 5.38, 13.34], [11.53, 7.27, 10.15], [14.86, 2.46, 5.23], [14.5, 4.38, 9.28], [12.07, 3.52, 4.89], [12.9, 8.17, 14.25], [8.19, 8.74, 9.11], [10.57, 7.14, 2.92]]}}, "density": {"method": "The volume that VASP's r²SCAN+rVV10 gave after the learned potential's quench.", "known_error": "It was about 4% under the measured density in 32 chalcogenide glasses and films.", "g_per_cm3": 5.19}, "thermal_conductivity": {"method": "Calculated by the harmonic theory of Allen and Feldman, in r²SCAN+rVV10 without spin, by our plane-wave PAW DFT code. That relaxed the cell's atoms again at its volume, to 0.003 eV/Å, and found its force constants by perturbation theory, at 300 eV and Γ. They were interpolated to 4×4×4 wavevectors. The long-ranged forces of the Born charges are left out in this cell, where the filled and empty levels at that k-point, which may be a defect's, lie within 0.5 eV, and the levels there are smeared by 0.05 eV. A mode's diffusivity sums its couplings to the others by the heat flux, and we gave that sum's delta function a Gaussian's standard deviation of 0.27 meV, which is four spacings of the lower half of the modes. The modes have Bose–Einstein statistics, and the structure is frozen at every temperature. Anharmonicity, the long free paths of sound waves, any electrons' heat and a film's interfaces are left out.", "known_error": "It usually reads low, and it failed its check on changes. For about 35 chalcogenide glasses and films at room temperature, it gave a median of about 0.75 of the measured value, and 0.6 to 1.15 for eight in ten. Most bulk selenides read about 0.7, as did Ge₂Sb₂Te₅, the best-measured film, while one laboratory's films and two Te-rich glasses mostly read high. It followed the changes among bulk Ge–Ga–Se glasses, but among like tellurides it did worse than assuming none. Other temperatures are unchecked, and many such glasses soften or crystallise below 600 K.", "at_300_k_w_per_m_k": 0.112, "along_x_y_and_z_at_300_k_w_per_m_k": [0.105, 0.122, 0.11], "by_temperature_w_per_m_k": {"100 K": 0.107, "150 K": 0.11, "200 K": 0.111, "250 K": 0.112, "300 K": 0.112, "400 K": 0.112, "500 K": 0.113, "600 K": 0.113}}, "run_times": ["r²SCAN+rVV10 relaxation, perturbation theory and Allen–Feldman sums in our DFT code (100 atoms): 3,694 s on 16 vCPUs (AMD EPYC)."]}